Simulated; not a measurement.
{"material": "amorphous SiO₂/largely crystalline HfO₂ with an oxide layer of 75% Ge and 25% Nb", "family": "dipole layers between amorphous silica and largely crystalline hafnia", "design": {"dopant": "Nb", "codopant": "Ge", "share": 75}, "added_cations_1e14_per_cm2": {"Ge": 5.44, "Nb": 1.81}, "method": "Learned potentials made this structure. NEP89 quenched the two films, and PET-MAD relaxed them, and then, with every mass set to 25 u, melted the middle of the stack at 5000 K, held it at 3200 K for 4.5 ps, cooled it to 1400 K in 9 ps and then to 100 K, and relaxed it. r²SCAN at 500 eV (PAW, Γ point, dipole correction) then relaxed it for up to 12 steps, towards 0.12 eV/Å. Atoms tagged 0 stayed where the potentials put them, and those tagged 2 moved as one body. The undoped stacks' and crystalline oxides' values were calculated beforehand in the DFT code, with the same PAW files. A threshold shift is the vacuum step of a blank, which is the same stack with a layer of HfO₂, less this stack's.", "check_against_measurements": "This method missed its check: for six elements, differences between mean shifts were 0.32 V off, where 0.25 was allowed and predicting no change gives 0.44. That supports a large change's direction, and not its size. The other quantities are unchecked. No measured shift was compared for Ge. No measured shift was compared for Nb.", "limits": "There is no silicon channel, gate metal or fixed charge, and the layer was put at the interface by hand. The potentials have no explicit long-range electrostatics. PET-MAD's energies favour large dipoles more than r²SCAN's do, so it probably exaggerates differences between layers. The slab's free faces can set its gap. The melt's height is fixed by an assumed volume for each oxide, which the added thickness mostly repeats.", "note": "This is one small glass. Its step scatters from glass to glass by 0.6 to 1.2 V, depending on the layer, so only the mean of many is a prediction. A state's shares are as the DFT code divides it among the atoms, and another division would give other shares.", "zero_of_the_shifts": "The blank only adds HfO₂ to HfO₂, which should shift nothing, yet its vacuum step lies 0.26 ± 0.05 V from that of the stack with no layer, for an unknown cause. So the zero of these shifts is unsure by about that much, and those from the blank were mostly more negative than the measured ones. This layer's mean shift is negative from the blank and positive from the stack with no layer, so the calculation doesn't show which way it moves a threshold.", "threshold_shift_of_all_cells_V": {"mean": -0.084, "standard_error": 0.078, "cells": 128, "mean_from_the_stack_with_no_layer": 0.18}, "r2SCAN": {"vacuum_step_hafnia_less_silica_eV": -1.822, "slab_gap_eV": 3.342, "highest_filled_state_shares": {"O": 0.96, "Si": 0.01, "Hf": 0.0, "Ge": 0.02, "Nb": 0.0}, "lowest_empty_state_shares": {"O": 0.31, "Si": 0.0, "Hf": 0.05, "Ge": 0.03, "Nb": 0.61}, "threshold_shift_V": -0.177, "largest_force_left_eV_per_angstrom": 0.081, "dopants": {"Ge": {"effective_coordination_number": 4.2, "oxygen_bond_angstrom": 1.772, "share_of_its_oxygens_on_Si": 0.21, "share_of_its_oxygens_on_Hf": 0.54}, "Nb": {"effective_coordination_number": 4.15, "oxygen_bond_angstrom": 1.893, "share_of_its_oxygens_on_Si": 0.0, "share_of_its_oxygens_on_Hf": 0.5}}, "Si_O_Si_bridges": 45, "oxygens_on_one_Si": 6, "O_O_bonds": 0}, "HSE06_on_that_structure": {"vacuum_step_hafnia_less_silica_eV": -1.956, "slab_gap_eV": 4.588}, "structure_from_the_learned_potentials": {"cell_angstrom": [10.5, 10.5, 29.0], "elements": "O O O O Si O O Si O O O Si O O Si O O Si O O O O O O O O O O Si O Si O Si O O Si O Si O O O O Si O Si O O Si O O Si Si Si O O Si O O O O O Si Si O Si Si O Si Si Si O O O O O O O O O O O Hf Hf O Hf Hf O O O O O O O O O O O O O Hf O Hf O Hf O O O Hf O O O O Hf O O O O O Hf O Hf O Hf Hf Hf Hf Hf Hf Hf Hf O O O Hf Hf O O Hf O O O Hf O Hf O O Ge O O O O Ge O O Ge O O Ge O O O O Nb O O O Nb Ge Ge", "tags": "1011110101001111001100110100100110001000100101010101011100000001010010011121111122212121112221212222221212111222111122121121111121221222222211121111111111111111111111111", "positions_angstrom": [[1.05, 1.529, 10.02], [8.316, 8.392, 5.266], [7.428, 8.302, 14.156], [1.909, 6.083, 12.959], [3.89, 3.148, 14.264], [8.698, 4.748, 11.917], [6.318, 6.711, 5.087], [4.664, 2.364, 11.577], [1.421, 1.264, 5.341], [7.644, 10.098, 12.064], [6.534, 1.057, 5.766], [5.37, 5.598, 5.779], [4.031, 9.576, 9.978], [4.235, 6.04, 11.805], [8.782, 9.134, 11.242], [3.331, 7.864, 14.001], [9.181, 1.003, 5.407], [1.27, 0.757, 8.638], [1.217, 3.998, 16.964], [7.876, 2.212, 11.106], [0.269, 9.429, 5.542], [5.67, 9.144, 5.574], [8.743, 7.621, 11.872], [3.098, 7.428, 8.856], [2.613, 5.385, 7.382], [6.702, 6.065, 10.87], [7.86, 4.992, 7.943], [8.038, 2.604, 7.124], [5.251, 5.293, 10.839], [3.978, 0.631, 5.542], [2.709, 4.539, 5.998], [9.158, 6.218, 9.814], [2.66, 8.713, 9.772], [3.137, 3.019, 6.295], [5.168, 0.045, 7.839], [8.206, 8.943, 8.166], [1.518, 9.664, 9.1], [0.126, 0.5, 5.925], [1.202, 4.577, 5.406], [2.591, 0.856, 7.711], [10.27, 9.76, 16.316], [9.595, 8.329, 7.587], [6.825, 8.054, 5.848], [4.519, 5.237, 9.392], [2.78, 1.459, 6.21], [4.229, 1.663, 10.145], [8.992, 4.563, 5.604], [8.291, 6.181, 11.184], [10.44, 6.802, 5.613], [3.562, 2.63, 12.726], [10.389, 5.257, 6.086], [0.439, 1.054, 11.478], [3.793, 6.082, 8.223], [9.992, 10.207, 11.199], [9.475, 3.634, 9.684], [6.978, 0.916, 11.282], [3.939, 5.173, 5.11], [8.042, 10.459, 7.601], [7.034, 8.044, 7.477], [0.086, 0.824, 7.537], [4.993, 6.322, 7.18], [9.786, 8.22, 5.972], [7.77, 4.099, 6.594], [8.222, 8.917, 9.755], [9.235, 4.966, 8.813], [4.874, 0.313, 9.409], [6.305, 4.276, 5.935], [5.329, 0.082, 6.216], [9.069, 3.307, 11.22], [7.97, 1.132, 6.489], [10.423, 5.112, 7.721], [2.1, 8.321, 11.231], [4.024, 5.36, 18.45], [9.242, 3.49, 20.313], [5.766, 7.071, 23.859], [9.029, 7.078, 20.411], [3.956, 3.507, 20.331], [6.743, 6.766, 19.255], [1.457, 3.714, 19.799], [0.51, 8.602, 13.616], [8.529, 1.82, 22.096], [1.809, 8.817, 23.485], [4.395, 0.068, 22.386], [5.971, 4.056, 16.905], [9.642, 3.57, 22.386], [4.945, 7.233, 18.432], [5.807, 5.314, 21.903], [8.244, 7.294, 16.453], [6.089, 1.553, 18.761], [6.013, 9.101, 18.944], [8.208, 7.066, 23.911], [2.956, 0.068, 23.909], [3.28, 5.318, 22.097], [1.41, 0.649, 12.672], [0.515, 7.07, 23.857], [1.507, 6.903, 19.716], [5.766, 3.567, 23.86], [0.558, 8.816, 21.9], [2.957, 3.567, 23.913], [1.808, 5.317, 23.485], [8.208, 0.067, 23.909], [7.061, 8.816, 23.486], [8.905, 2.096, 18.129], [1.809, 1.815, 23.485], [1.546, 10.43, 19.997], [0.557, 5.318, 21.899], [7.736, 10.143, 16.288], [7.813, 1.99, 19.881], [4.027, 7.148, 20.33], [3.279, 1.819, 22.096], [8.531, 8.817, 22.096], [8.528, 5.319, 22.095], [8.107, 5.367, 19.804], [7.844, 2.262, 15.401], [9.209, 5.115, 18.25], [5.34, 7.617, 16.379], [8.207, 3.569, 23.913], [5.807, 1.81, 21.903], [0.747, 10.414, 14.404], [0.556, 1.809, 21.901], [2.339, 1.731, 19.786], [4.042, 0.212, 20.066], [7.059, 1.816, 23.487], [2.4, 8.654, 19.926], [7.771, 8.64, 19.99], [2.66, 5.343, 20.004], [10.435, 3.596, 18.456], [9.268, 1.198, 16.319], [4.394, 3.569, 22.389], [5.05, 3.487, 18.557], [2.957, 7.067, 23.91], [5.807, 8.815, 21.903], [8.17, 0.106, 20.399], [9.645, 0.068, 22.384], [7.06, 5.317, 23.487], [3.279, 8.818, 22.096], [0.516, 3.57, 23.855], [4.394, 7.07, 22.386], [5.767, 0.069, 23.859], [0.516, 0.068, 23.857], [6.732, 3.798, 19.693], [7.319, 10.239, 14.279], [3.368, 8.501, 18.182], [9.645, 7.068, 22.384], [6.424, 0.356, 9.904], [5.275, 10.038, 14.467], [5.129, 0.082, 18.675], [5.516, 3.032, 14.341], [0.602, 1.683, 15.627], [9.0, 8.972, 18.551], [5.461, 3.735, 11.25], [3.682, 6.086, 13.483], [9.221, 0.396, 14.22], [2.482, 9.951, 15.377], [1.977, 2.43, 16.7], [5.751, 1.302, 12.247], [7.575, 5.104, 14.962], [6.752, 3.614, 15.422], [5.408, 6.348, 14.072], [10.201, 2.435, 11.957], [4.667, 10.471, 17.004], [3.165, 2.256, 15.393], [6.8, 6.834, 15.154], [3.45, 4.67, 14.493], [3.421, 2.275, 18.056], [1.044, 1.705, 18.146], [4.133, 9.263, 15.65], [8.894, 8.82, 16.859], [1.82, 7.797, 12.874]]}, "structure_after_r2SCAN": {"cell_angstrom": [10.5, 10.5, 29.0], "elements": "O O O O Si O O Si O O O Si O O Si O O Si O O O O O O O O O O Si O Si O Si O O Si O Si O O O O Si O Si O O Si O O Si Si Si O O Si O O O O O Si Si O Si Si O Si Si Si O O O O O O O O O O O Hf Hf O Hf Hf O O O O O O O O O O O O O Hf O Hf O Hf O O O Hf O O O O Hf O O O O O Hf O Hf O Hf Hf Hf Hf Hf Hf Hf Hf O O O Hf Hf O O Hf O O O Hf O Hf O O Ge O O O O Ge O O Ge O O Ge O O O O Nb O O O Nb Ge Ge", "tags": "1011110101001111001100110100100110001000100101010101011100000001010010011121111122212121112221212222221212111222111122121121111121221222222211121111111111111111111111111", "positions_angstrom": [[1.03, 1.496, 10.039], [8.316, 8.392, 5.266], [7.288, 8.167, 14.178], [1.819, 6.052, 12.857], [3.701, 3.076, 14.245], [8.68, 4.752, 11.932], [6.318, 6.711, 5.087], [4.579, 2.34, 11.575], [1.421, 1.264, 5.341], [7.554, 10.066, 12.073], [6.534, 1.057, 5.766], [5.37, 5.598, 5.779], [4.036, 9.568, 9.972], [4.214, 6.042, 11.818], [8.711, 9.134, 11.246], [3.231, 7.786, 14.003], [9.181, 1.003, 5.407], [1.27, 0.757, 8.638], [1.059, 3.919, 16.978], [7.832, 2.216, 11.203], [0.269, 9.429, 5.542], [5.67, 9.144, 5.574], [8.682, 7.62, 11.867], [3.1, 7.424, 8.86], [2.613, 5.385, 7.382], [6.674, 6.022, 10.868], [7.86, 4.992, 7.943], [8.038, 2.604, 7.124], [5.211, 5.272, 10.849], [3.978, 0.631, 5.542], [2.709, 4.539, 5.998], [9.145, 6.213, 9.822], [2.659, 8.713, 9.764], [3.137, 3.019, 6.295], [5.168, 0.045, 7.839], [8.206, 8.943, 8.166], [1.52, 9.66, 9.084], [0.126, 0.5, 5.925], [1.202, 4.577, 5.406], [2.591, 0.856, 7.711], [10.132, 9.628, 16.335], [9.595, 8.329, 7.587], [6.825, 8.054, 5.848], [4.502, 5.226, 9.392], [2.78, 1.459, 6.21], [4.179, 1.655, 10.126], [8.992, 4.563, 5.604], [8.26, 6.17, 11.182], [10.44, 6.802, 5.613], [3.433, 2.573, 12.689], [10.389, 5.257, 6.086], [0.39, 1.042, 11.492], [3.793, 6.082, 8.223], [9.91, 10.221, 11.204], [9.415, 3.625, 9.692], [6.923, 0.922, 11.32], [3.939, 5.173, 5.11], [8.042, 10.459, 7.601], [7.034, 8.044, 7.477], [0.086, 0.824, 7.537], [4.993, 6.322, 7.18], [9.786, 8.22, 5.972], [7.77, 4.099, 6.594], [8.178, 8.916, 9.753], [9.235, 4.966, 8.813], [4.861, 0.318, 9.403], [6.305, 4.276, 5.935], [5.329, 0.082, 6.216], [9.036, 3.308, 11.239], [7.97, 1.132, 6.489], [10.423, 5.112, 7.721], [2.086, 8.35, 11.228], [3.892, 5.285, 18.493], [9.108, 3.413, 20.349], [5.643, 6.999, 23.899], [8.882, 7.006, 20.455], [3.808, 3.423, 20.37], [6.605, 6.689, 19.288], [1.31, 3.666, 19.824], [0.428, 8.551, 13.578], [8.405, 1.747, 22.137], [1.685, 8.744, 23.525], [4.272, -0.004, 22.426], [5.815, 3.932, 16.921], [9.519, 3.498, 22.426], [4.812, 7.161, 18.464], [5.684, 5.242, 21.943], [8.092, 7.163, 16.494], [5.946, 1.465, 18.806], [5.871, 9.026, 18.997], [8.085, 6.994, 23.951], [2.833, -0.005, 23.95], [3.156, 5.246, 22.138], [1.312, 0.607, 12.718], [0.392, 6.997, 23.897], [1.387, 6.848, 19.783], [5.643, 3.495, 23.901], [0.435, 8.744, 21.94], [2.833, 3.495, 23.953], [1.685, 5.245, 23.525], [8.084, -0.005, 23.95], [6.937, 8.744, 23.527], [8.757, 2.026, 18.144], [1.686, 1.743, 23.526], [1.406, 10.368, 20.064], [0.434, 5.246, 21.939], [7.595, 9.994, 16.307], [7.679, 1.918, 19.9], [3.905, 7.07, 20.377], [3.156, 1.746, 22.137], [8.407, 8.744, 22.136], [8.405, 5.246, 22.135], [7.962, 5.293, 19.856], [7.623, 2.076, 15.425], [9.053, 5.041, 18.298], [5.202, 7.524, 16.416], [8.084, 3.497, 23.953], [5.683, 1.737, 21.943], [0.615, 10.338, 14.425], [0.433, 1.736, 21.941], [2.197, 1.665, 19.82], [3.903, 0.141, 20.094], [6.936, 1.743, 23.527], [2.282, 8.6, 19.98], [7.63, 8.57, 20.035], [2.534, 5.28, 20.05], [10.288, 3.53, 18.478], [9.09, 1.06, 16.363], [4.27, 3.496, 22.43], [4.904, 3.409, 18.593], [2.833, 6.995, 23.951], [5.684, 8.743, 21.943], [8.04, 0.037, 20.435], [9.522, -0.004, 22.424], [6.936, 5.245, 23.528], [3.156, 8.745, 22.136], [0.393, 3.497, 23.895], [4.271, 6.997, 22.426], [5.643, -0.004, 23.899], [0.392, -0.004, 23.897], [6.588, 3.718, 19.726], [7.18, 10.101, 14.296], [3.25, 8.445, 18.245], [9.522, 6.996, 22.424], [6.405, 0.401, 9.912], [5.137, 9.963, 14.471], [4.979, -0.002, 18.688], [5.324, 2.958, 14.354], [0.428, 1.575, 15.688], [8.834, 8.9, 18.572], [5.377, 3.716, 11.282], [3.56, 6.007, 13.46], [9.088, 0.267, 14.251], [2.347, 9.838, 15.398], [1.815, 2.349, 16.721], [5.664, 1.281, 12.252], [7.434, 4.954, 14.998], [6.578, 3.472, 15.436], [5.262, 6.21, 14.142], [10.184, 2.442, 11.96], [4.546, 10.367, 17.014], [2.959, 2.182, 15.367], [6.666, 6.695, 15.193], [3.249, 4.596, 14.46], [3.282, 2.2, 18.067], [0.905, 1.629, 18.198], [4.006, 9.161, 15.645], [8.763, 8.684, 16.884], [1.755, 7.771, 12.837]]}, "run_times": ["melt and quench of 2 cells with the learned potential PET-MAD, 64 runs (169 atoms): 3,325 to 6,371 s each on 4 vCPUs (AMD EPYC, Intel Xeon).", "r²SCAN relaxation, 128 runs (169 atoms): 109 to 1,990 s each on 16 vCPUs (AMD EPYC, Intel Xeon).", "HSE06 single point, 4 runs (169 atoms): 419 to 728 s each on 16 vCPUs (AMD EPYC, Intel Xeon)."]}